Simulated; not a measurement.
{"material": "R-3m Bi(0001) on Pbcn W₂C(010)", "family": "joints between two conductors", "design": {"substrate": "W2C", "film": "Bi", "fit": 1}, "method": "One abrupt interface between two stoichiometric slabs in vacuum, at 0 K, with the film strained to the substrate. Indices are on the axes of each space group's standard setting. Each crystal was relaxed beforehand in r²SCAN+rVV10 in VASP. The learned potential PET-MAD ranked its faces and endings, and with D3 chose the arrangement, and but for magnetic metals and some other magnets set the film's thinning and inner displacements and each slab's far face, which DFT holds as they are. r²SCAN+rVV10 in our DFT code (PAW, 480 eV, dipole correction) relaxed up to 6 Å on each side of the interface, and the same atoms of each slab alone, for up to three pairs of endings. The values are those of the pair with the highest work of separation less the cost of its two cuts, which is the potential's less what the bare slabs gain in DFT.", "check_against_measurements": {"summary": "The works were compared with published values for 30 pairs. The 6 pairs of solid elements, whose values rest on estimated surface energies, were 0.27 J/m² off (root mean square), but the 24 of a metal on a carbide, nitride or boride, mostly measured as liquid drops and then raised by 28% (the median by which the solid metals' calculated surface energies exceed their liquids' measured surface tensions), were 1.3 J/m² too high on average, and their differences hardly beat predicting none (1.15 against 1.26 J/m²). The work functions of 41 faces, nearly all of elements, were 0.31 eV off, and 0.11 eV too low on average. Works between other compounds, and the distance, are unchecked. About a fifth of the library was added after this comparison: most of its magnets, ordered alloys and semimetals, every crystal of over 24 atoms, and those with Pr, Nd or a noble gas.", "properties": {"work of separation": {"bar": "missed, with an error in a change of 1.18 J/m², against a bar of 0.45 and 1.44 for predicting no change", "least_change_taken_as_resolved": "1.45 J/m²"}, "contact potential": {"bar": "missed, with an error in a change of 0.41 eV, against a bar of 0.30 and 0.82 for predicting no change", "least_change_taken_as_resolved": "0.45 eV"}}}, "warnings": ["Nothing tests how far the two crystals would react in time, or whether this interface could be grown. Other faces, endings or oxygen contents can give very different values."], "caution": "Some of these results are doubtful; see the notes after them.", "substrate": {"formula": "W2C", "space_group": "Pbcn", "lattice_lengths_A": [4.705, 6.063, 5.194], "face": "(010)", "cells_in_the_ending": 1, "outer_planes_before_relaxing": "W₂C, W₂C at 1.6 Å", "on_the_relaxed_bare_face": "each element's outermost atom lies at a depth of 0.0 Å for C and 0.3 Å for W", "bare_work_function_eV": 4.75}, "film": {"formula": "Bi", "space_group": "R-3m", "lattice_lengths_A": [4.524, 4.524, 12.052], "face": "(0001)", "cells_in_the_ending": 1, "outer_planes_before_relaxing": "Bi, Bi at 1.6 Å", "note": "The lattice lengths are the unstrained crystal's, and the bare levels the strained film's.", "bare_work_function_eV": 4.27}, "fit": "4 cells of Bi(0001) on 3 of W₂C(010), with [1-210] along [100], in 73.3 Å² and 96 atoms; the film is strained by +4.0% and −0.6% in the plane and −2.0% along its normal", "values": {"work_of_separation_J_per_m2": 2.07, "shortest_distance_across_A": 2.52, "contact_potential_eV": -0.48}, "standard_errors": {}, "definitions": {"work_of_separation_J_per_m2": "The energy to part the interface into two relaxed slabs, with the film still strained.", "shortest_distance_across_A": "The shortest distance between an atom of the substrate and one of the film.", "contact_potential_eV": "The film's work function less the substrate's, on the bare faces that join."}, "search": ["the learned potential PET-MAD, with D3's dispersion, relaxed 32 placings of 2 pairs of endings, and has a work of separation of 2.02 J/m² for this one", "W₂C ends, before relaxing and in one cell of its face, in W₂C, W₂C at 1.6 Å", "Bi ends, before relaxing and in one cell of its face, in Bi, Bi at 1.6 Å"], "other_endings": ["in the same DFT with W₂C ending in W₂C, W₂C at 1.5 Å, which ranks 0.20 J/m² behind: contact potential −0.17 eV and work of separation 1.87 J/m², with a bare work function of 4.44 eV for W₂C and Bi–C nearest across (its joined cell's furthest atom, of Bi, moved 2.92 Å; less sure, for a rearranged joined cell)"], "bonding": "shortest distance across 2.52 Å (Bi–C, the film's atom first); contacts within 1.17 times their covalent radii and 0.7 Å of both atoms' shortest: Bi–C 1.4 per nm² at 2.52 Å, Bi–W 17.7 per nm² at 2.78–3.45 Å", "structure": {"cell_A": [[4.705, 0.0, 0.0], [0.0, 15.582, 0.0], [0.0, 0.0, 35.84]], "symbols": "C W W W W C C W W W W C C W W W W C C W W W W C C W W W W C C W W W W C C W W W W C C W W W W C C W W W W C C W W W W C C W W W W C C W W W W C Bi Bi Bi Bi Bi Bi Bi Bi Bi Bi Bi Bi Bi Bi Bi Bi Bi Bi Bi Bi Bi Bi Bi Bi", "substrate_atoms": 72, "positions_from_the_learned_potential_A": [[2.35, 3.9, 6.7], [1.37, 2.19, 6.99], [3.34, 0.4, 6.99], [1.19, 4.77, 8.34], [3.51, 3.01, 8.33], [4.7, 1.29, 8.33], [4.7, 3.89, 9.84], [3.5, 0.43, 9.86], [1.2, 2.17, 9.85], [3.57, 3.02, 11.37], [1.14, 4.77, 11.37], [2.35, 1.3, 11.39], [2.36, 3.9, 12.86], [1.14, 2.18, 12.86], [3.56, 0.42, 12.87], [1.21, 4.77, 14.4], [3.49, 3.03, 14.42], [4.7, 1.3, 14.37], [4.7, 3.89, 15.94], [3.51, 0.44, 15.85], [1.21, 2.19, 15.83], [3.4, 3.01, 17.35], [1.33, 4.78, 17.29], [2.28, 1.33, 17.42], [2.35, 9.09, 6.7], [1.37, 7.39, 6.99], [3.34, 5.59, 6.99], [1.19, 9.97, 8.34], [3.51, 8.2, 8.33], [4.7, 6.49, 8.33], [4.7, 9.09, 9.84], [3.5, 5.62, 9.86], [1.2, 7.36, 9.85], [3.57, 8.21, 11.37], [1.14, 9.96, 11.37], [2.35, 6.49, 11.39], [2.36, 9.09, 12.86], [1.15, 7.38, 12.87], [3.56, 5.62, 12.88], [1.21, 9.96, 14.41], [3.5, 8.23, 14.42], [4.7, 6.5, 14.39], [4.7, 9.08, 15.95], [3.52, 5.63, 15.89], [1.21, 7.37, 15.87], [3.38, 8.22, 17.39], [1.32, 9.97, 17.33], [2.34, 6.5, 17.45], [2.35, 14.28, 6.7], [1.37, 12.58, 6.99], [3.34, 10.78, 6.99], [1.19, 15.16, 8.34], [3.51, 13.4, 8.33], [4.7, 11.68, 8.33], [4.7, 14.28, 9.84], [3.5, 10.81, 9.86], [1.2, 12.56, 9.85], [3.57, 13.41, 11.37], [1.14, 15.16, 11.37], [2.35, 11.69, 11.39], [2.36, 14.28, 12.86], [1.14, 12.56, 12.88], [3.56, 10.81, 12.89], [1.21, 15.16, 14.39], [3.48, 13.4, 14.43], [0.0, 11.69, 14.39], [4.69, 14.27, 15.91], [3.54, 10.83, 15.9], [1.22, 12.56, 15.86], [3.42, 13.43, 17.4], [1.3, 15.16, 17.27], [2.33, 11.71, 17.47], [3.66, 9.38, 29.14], [1.31, 8.13, 27.58], [1.31, 10.78, 25.06], [3.65, 9.5, 23.51], [1.28, 13.34, 19.51], [4.08, 10.75, 19.26], [1.31, 5.49, 29.14], [3.66, 4.23, 27.58], [3.66, 6.89, 25.06], [1.28, 5.59, 23.49], [1.93, 8.67, 20.01], [4.7, 6.47, 19.26], [3.66, 1.59, 29.14], [1.31, 0.33, 27.58], [1.31, 2.99, 25.06], [3.71, 1.71, 23.42], [3.38, 4.54, 21.21], [1.04, 3.12, 19.65], [1.31, 13.28, 29.14], [3.66, 12.02, 27.58], [3.66, 14.68, 25.06], [1.31, 13.46, 23.52], [1.45, 0.3, 21.42], [3.8, 0.39, 19.15]], "relaxed_positions_A": [[2.35, 3.9, 6.7], [1.37, 2.19, 6.99], [3.34, 0.4, 6.99], [1.19, 4.77, 8.34], [3.51, 3.01, 8.33], [4.7, 1.29, 8.33], [4.7, 3.89, 9.84], [3.5, 0.43, 9.86], [1.2, 2.17, 9.85], [3.57, 3.02, 11.37], [1.14, 4.77, 11.37], [2.35, 1.3, 11.39], [2.35, 3.89, 12.86], [1.15, 2.19, 12.87], [3.55, 0.41, 12.87], [1.2, 4.77, 14.42], [3.49, 3.01, 14.43], [4.7, 1.29, 14.37], [4.69, 3.89, 15.98], [3.5, 0.42, 15.86], [1.19, 2.18, 15.84], [3.38, 2.98, 17.34], [1.34, 4.77, 17.33], [2.28, 1.3, 17.45], [2.35, 9.09, 6.7], [1.37, 7.39, 6.99], [3.34, 5.59, 6.99], [1.19, 9.97, 8.34], [3.51, 8.2, 8.33], [4.7, 6.49, 8.33], [4.7, 9.09, 9.84], [3.5, 5.62, 9.86], [1.2, 7.36, 9.85], [3.57, 8.21, 11.37], [1.14, 9.96, 11.37], [2.35, 6.49, 11.39], [2.35, 9.09, 12.87], [1.15, 7.38, 12.89], [3.55, 5.6, 12.89], [1.21, 9.96, 14.43], [3.49, 8.22, 14.45], [4.7, 6.5, 14.4], [4.67, 9.08, 16.0], [3.52, 5.62, 15.89], [1.19, 7.38, 15.89], [3.37, 8.2, 17.44], [1.3, 9.96, 17.36], [2.37, 6.47, 17.48], [2.35, 14.28, 6.7], [1.37, 12.58, 6.99], [3.34, 10.78, 6.99], [1.19, 15.16, 8.34], [3.51, 13.4, 8.33], [4.7, 11.68, 8.33], [4.7, 14.28, 9.84], [3.5, 10.81, 9.86], [1.2, 12.56, 9.85], [3.57, 13.41, 11.37], [1.14, 15.16, 11.37], [2.35, 11.69, 11.39], [2.35, 14.28, 12.86], [1.15, 12.57, 12.88], [3.54, 10.8, 12.89], [1.21, 15.15, 14.42], [3.48, 13.4, 14.44], [-0.0, 11.68, 14.39], [4.68, 14.26, 15.96], [3.52, 10.83, 15.9], [1.2, 12.54, 15.88], [3.41, 13.41, 17.44], [1.31, 15.15, 17.3], [2.34, 11.69, 17.49], [3.78, 9.42, 29.26], [1.43, 8.16, 27.7], [1.43, 10.82, 25.18], [3.78, 9.53, 23.58], [1.38, 13.42, 19.62], [4.37, 10.65, 19.49], [1.43, 5.52, 29.26], [3.78, 4.27, 27.7], [3.78, 6.92, 25.18], [1.42, 5.65, 23.6], [2.02, 8.65, 20.15], [4.79, 6.47, 19.29], [3.78, 1.63, 29.26], [1.43, 0.37, 27.7], [1.43, 3.03, 25.18], [3.83, 1.74, 23.53], [3.7, 4.67, 21.47], [1.42, 3.29, 19.84], [1.43, 13.31, 29.26], [3.78, 12.06, 27.7], [3.78, 14.71, 25.18], [1.42, 13.44, 23.59], [1.48, 0.45, 21.44], [3.96, 0.56, 19.18]], "largest_force_eV_per_A": 0.034}, "notes_on_the_results": {"warnings": ["Bi has few states at its Fermi level, which its faces, strain or doping can therefore move, and it's calculated without spin–orbit coupling.", "The joined cell has rearranged, moving an atom of Bi in Bi by 3.2 Å, and another search could end elsewhere."]}, "run_times": ["structure search with the learned potential PET-MAD and D3 (96 atoms): 190 s on 16 vCPUs (AMD EPYC).", "r²SCAN+rVV10 relaxation of a slab in our DFT code, 5 runs (24 to 96 atoms): 42 to 381 s each on 16 vCPUs (AMD EPYC, Intel Xeon).", "r²SCAN+rVV10 single point of a slab in our DFT code, 2 runs (96 atoms): 197 to 292 s each on 60 vCPUs (Intel Xeon).", "r²SCAN+rVV10 single point of a slab in our DFT code, 3 runs (24 to 72 atoms): 75 to 170 s each on 16 vCPUs (AMD EPYC)."]}